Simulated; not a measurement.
{"formula": "C10H7O5W", "space_group": "P-1", "property": "spin–orbit splittings at the band edges", "method": {"name": "r²SCAN with spin–orbit coupling", "program": "dft", "known_error": "In our tests on 11 semiconductors with no atom heavier than tellurium, r²SCAN's split-off energies were typically 5% under the measured ones (in Carrier and Wei, arXiv:cond-mat/0403409), while its gaps are usually too narrow, and its spin splittings have had only one test against measurement (Sakano et al., arXiv:1205.3005)."}, "notes": ["The bands, and so the gap, were made self-consistent with spin–orbit coupling, with no atom moved.", "The crystal has an inversion, which with time reversal keeps every level twofold, so no band's spins are split.", "Coordinates of k are in the reciprocal axes of the conventional cell.", "The remaining notes are on the crystal's structure and ground state.", "In a crystal of molecules, the gap in r²SCAN+rVV10 was typically 35 to 45% narrower than by G₀W₀ in our tests."], "values": {"r²SCAN_gap_without_the_coupling_eV": 2.18, "r²SCAN_gap_with_the_coupling_eV": 2.14, "valence_top_at": "zone-boundary point k = (0.5, 0, 0)", "conduction_bottom_at": "zone-boundary point k = (0.5, 0.5, 0.5)", "valence_spin_splitting_meV": 0, "valence_spin_splitting_coefficient_α_eV_Å": 0, "conduction_spin_splitting_meV": 0, "conduction_spin_splitting_coefficient_α_eV_Å": 0}, "structure": {"cell": {"a": 8.096, "b": 8.301, "c": 8.557, "alpha": 60.67, "beta": 71.16, "gamma": 78.7}, "sites": [["W", "2i", 0.0557, 0.086, 0.278], ["H", "2i", 0.1314, 0.7185, 0.2533], ["H", "2i", 0.1482, 0.037, 0.9314], ["H", "2i", 0.3178, 0.7565, 0.4403], ["H", "2i", 0.4027, 0.455, 0.3862], ["H", "2i", 0.3665, 0.3991, 0.2228], ["H", "2i", 0.4481, 0.0954, 0.2402], ["H", "2i", 0.431, 0.6674, 0.7152], ["C", "2i", 0.0332, 0.2822, 0.3523], ["C", "2i", 0.0732, 0.72, 0.8915], ["C", "2i", 0.1792, 0.0103, 0.6218], ["C", "2i", 0.198, 0.8406, 0.2088], ["C", "2i", 0.2041, 0.0075, 0.0418], ["C", "2i", 0.297, 0.8613, 0.3079], ["C", "2i", 0.3079, 0.1324, 0.0371], ["C", "2i", 0.3552, 0.315, 0.8764], ["C", "2i", 0.3647, 0.0406, 0.2033], ["C", "2i", 0.4623, 0.4372, 0.2614], ["O", "2i", 0.0266, 0.402, 0.3865], ["O", "2i", 0.1522, 0.6095, 0.9913], ["O", "2i", 0.2974, 0.3838, 0.7418], ["O", "2i", 0.3161, 0.0655, 0.5794], ["O", "2i", 0.474, 0.3907, 0.8955]], "relaxed_in": "r²SCAN+rVV10", "starting_structure": "a measured one from the Crystallography Open Database"}, "ground_state": {"method": "r²SCAN+rVV10", "program": "dft", "energy_above_hull_meV_per_atom": 356, "magnetic_order": "none"}, "notes_on_the_results": {"notes": ["Without the coupling, neither edge is a threefold level that lies clear of the other bands, so no split-off energy is given.", "The remaining notes are on the crystal's structure and ground state.", "Its volume ends 6% smaller than in the measured structure from which it began. The calculation leaves out thermal and zero-point expansion."]}, "run_times": {"this_property": ["r²SCAN single point, 2 runs (46 atoms): 5 s (3×3×3 k-mesh) and 14 s (100 k-points) on 16 vCPUs (AMD EPYC).", "r²SCAN single point with band energies, 2 runs (46 atoms, 3×3×3 k-mesh): 11 s (bands at 51 k-points) and 17 s (bands at 119 k-points) on 16 vCPUs (AMD EPYC).", "r²SCAN+SOC single point with band energies (46 atoms, 3×3×3 k-mesh, with a search for the band edges over many further k-points): 42 s on 16 vCPUs (AMD EPYC).", "Together these used 24 vCPU-minutes."]}}